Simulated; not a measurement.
{"defect": "a vacancy of O", "passivant": "N", "place": "0.7 Å into the amorphous SiO₂ from interface 1, the Ga face, (0001), of GaN under SiO₂", "stack": "SiO₂ on the polar faces of GaN", "series": ["the passivants of one O vacancy (at O153, a vacancy of O) in a stack of SiO₂ on the polar faces of GaN, by the passivant"], "model": "The clean cell has 266 atoms and is 11.5 × 11.5 Å in the plane. It repeats 12 Å of GaN and 13 Å of amorphous SiO₂, with no vacuum. In the plane the GaN has r²SCAN's lattice constant (a = 3.184 Å). The film is one small, fully bonded network of about 2.3 g/cm³, which stands in for the glass. Interface 1 has 12 Ga–O bonds to the film. Interface 2 has seven N–Si and four N–Ga bonds to the film, with four Ga atoms in the film beside it. Both faces' bonding was chosen by counting electrons, to fill every bond and to offset the crystal's polarisation. The cell has one threefold Ga atom and three threefold O atoms. The cell is one of 48 networks that were annealed by switching bonds under a model of springs, with six H atoms on chosen sorts of site. The learned potential PET-MAD relaxed the lowest, and r²SCAN chose among eight for a low energy, a clean gap, a small field in the channel and a usual density. The cell was aged until 47 anneals and pushes with PET-MAD proposed nothing that r²SCAN put 0.01 eV lower. r²SCAN then relaxed its atoms and its period. A real interface has many local structures, and this is only one.", "method": "Plane-wave PAW DFT in our DFT code, with waves that fade out about a cutoff of 510 eV and end at 561, the one k-point (¼, ¼, ¼) and 0.01 eV of Gaussian smearing. The meta-GGA r²SCAN and the screened hybrid HSE06 each relaxed all the atoms, at a fixed lattice. The learned potential PET-MAD, which knows no charge, relaxed 58 starts of the bare defect and 52 with the passivant, and proposed their forms. Rough neutral single points, and then the relaxed states' orbitals, suggested which charges could be stable with the Fermi level between about -1.0 and 4.8 eV on HSE06's scale below. No charge past ±4 was tried, nor past ±2 in a cell that differs from the clean one only by an O atom or an added H. This case is an exception, as its search went on to +5. r²SCAN relaxed the likeliest forms, and any that were built by rule, with the charge +2, +1, 0, −1 or −2 when bare and +5, +3, +2, +1, 0, −1 or −3 with the passivant. In each charge that the bare defect or the passivated one held, it also relaxed any new form among the lowest two that another learned potential found from those forms and 32 or more distortions. For the bare and the passivated defect that search had two rounds, whose starts and forms are counted together, repeats included. The second had more and other distortions, and handed up to twice as many forms to r²SCAN. There were also starts with the guest bonded to nearby O atoms, as nitrite, sulfite or selenite, and with any H of its own as a proton beside it. In the end, in the model of the images, one Gaussian and its dipole were replaced, unless that gave a lower energy, by three Gaussian charges of either sign, at the defect's centre and 4 Å above and below it, which add up to its own and are fitted to the far atoms' potential. The forms were then ranked again. HSE06 relaxed the lowest of them, and further starts. Each charge's lowest state was then solved again with a free spin and a search for lower electronic states. A charge counts only if it stays at the defect, and its periodic images are removed by this study's own solution of Komsa and Pasquarello's model for layered dielectrics. The single points are only of the charges that HSE06 holds. So small a cell can't show a shallow level. A layer's band edges are calculated apart, in the same functional on a k-mesh, and lined up by the potential at its inner atoms. They are the bulk material's, and lack a thin layer's confinement, though a monolayer's are those of the lone sheet. A crystal's have r²SCAN's shift from spin–orbit coupling, which nothing else has, and a glass's lie in the tails of its bands. No energy has vibrations or temperature.", "known_errors": "Against 10 measured activation energies of H₂'s reaction with dangling bonds and of the H's loss, with zero-point terms, HSE06 was 0.35 eV off on average (16% of their size). That missed our marks, but beat predicting no change between like cases. The others' mean misses were: HISS 0.36 eV (17%), r²SCAN 0.39 eV (18%). At the Si and Ge of a channel, its barriers counted from H₂ in the gas were on average 0.33 eV too low (21%), and its energies to free an H atom 0.48 eV too high (18%). Some of the measured barriers count from H₂ dissolved in the oxide, which could move that first error by 0.1 eV (6%) either way. Those are all in Si, SiGe, SiC or SiO₂, and no other material's, passivant's or step's energy was checked. r²SCAN's anharmonic X–H stretches were on average 2.6% from 12 measured ones, some of them on free surfaces. That failed our check, as it did no better between like cases than predicting no change. Against 10 measured levels of dangling bonds at Si and SiC under SiO₂, HSE06 was 0.58 eV off on average (28% of the gap). That failed our check, as it did no better between like cases than predicting no change. On Si its +1/0 levels were on average 0.31 eV too low (28%), and its 0/−1 levels 0.13 eV too high (12%). On SiC those of a C adatom over a second-layer C, which may not be the measured centre, were 2.01 eV too high (62%). On the hollow site, which was tried afterwards, its +1/0 level was 0.43 eV too low (13%), and its 0/−1 level 0.92 eV too high (28%). Against 46 measured levels of main-group defects in bulk crystals, placed in the middle of such stacks' channels, HSE06 gave a value for 43, and was 0.13 eV off on average (7% of the gap). That missed our marks, but beat predicting no change between like cases. Against 24 measured levels of transition metals placed likewise, HSE06 was 0.18 eV off on average (13% of the gap). That passed our check. Against 9 measured levels in insulators, which are less surely assigned, HSE06 gave a value for 7, and was 0.54 eV off on average (8% of the insulator's calculated gap), mostly too low. That missed our marks, but beat predicting no change between like cases. Against 36 measured valence offsets at insulators, HSE06 was 0.73 eV off on average (36% of their size), mostly too low. That missed our marks, but beat predicting no change between like cases. HSE06's isotropic hyperfine couplings were a median of 22% from 9 measured ones. That missed our marks, but beat predicting no change between like cases. This stack's HSE06 barrier for holes from GaN into amorphous SiO₂, at its (0001) face, is 1.16 eV (53%) under the median of 4 laboratories' measurements, which span 1.4 eV. This stack's HSE06 barrier for holes from GaN into amorphous SiO₂, at its (000-1) face, is 1.60 eV (60%) under the median of 2 laboratories' measurements, which span 1.1 eV. This stack's HSE06 barrier for electrons from GaN into amorphous SiO₂, at its (0001) face, is 0.31 eV (11%) over one laboratory's measurement. This stack's HSE06 barrier for electrons from GaN into amorphous SiO₂, at its (000-1) face, is 1.10 eV (52%) over one laboratory's measurement. A 4×4 k-mesh moved r²SCAN's formation energies of seven defects by up to 0.03 eV (about 1%) in a stack on Si that is 12 Å wide, and a Si vacancy's by 0.18 eV (about 5%) in one of 11 Å. The search for forms had one round unless the method says two, and it can miss a lower one, above all in a glass. After one round, a harder search put some charge over 0.1 eV lower in r²SCAN in 18 of 70 random defects, by 0.55 eV on average (19% of those formation energies) and up to 1.3. After two, a third round did so in 8 of 50 others, by 0.47 eV on average (23% of those formation energies) and up to 1.0. A state with fewer than two unpaired electrons had our DFT code's light search for lower electronic states, and its standard one lowered none of 180 such states. In 139 defects, VASP's r²SCAN levels on the same structures differed by 0.02 eV on average (0.8% of the first layer's HSE06 gap). In 73 cases drawn at random, a wider search from another seed found a passivated form over 0.1 eV lower in r²SCAN for 21, by up to 3.44 eV (74% of its binding energy). In 69 cases, VASP's r²SCAN binding energy on the same structures differed by 0.03 eV on average (0.5%).", "notes": ["In HSE06's charge +4 the passivated vacancy has moved or spread, by the test that the bare one has. Such a charge's energies and levels include that rearrangement.", "At a level outside the gap of GaN, one of the two charges would in time give its carrier to those bands. It stays at the defect here, since this thin cell's gap is wider or its own atoms hold it.", "Bare: In HSE06 these atoms have left their sites in the clean stack, by up to 2.9 Å: in charge −2, O243. The energies and levels of such a charge include that rearrangement.", "Bare: The defect may have further levels in its own layer's wider gap, since a charge whose orbital lies in the bands of GaN can't be kept on it here.", "With the passivant: In r²SCAN the search found a lower electronic state for charge +3, whose energy is given without a relaxation of its own.", "With the passivant: In HSE06 these atoms have left their sites in the clean stack, by up to 3.8 Å: in charge +5 and +4, N267, Si185 and O238; in charge +3 and +2, Si185 and O238. The energies and levels of such a charge include that rearrangement.", "With the passivant: The defect may have further levels in its own layer's wider gap, since a charge whose orbital lies in the bands of GaN can't be kept on it here.", "With the passivant: In charge +5 it lies 1.9 Å into the amorphous SiO₂ from interface 1, the Ga face, (0001), of GaN under SiO₂.", "With the passivant: In charge +4 it lies 1.9 Å into the amorphous SiO₂ from interface 1, the Ga face, (0001), of GaN under SiO₂."], "conventions": "Edges, levels and orbitals count from each functional's own valence edge of GaN, where that layer comes nearest to the bare defect. A built-in field makes that edge vary with depth, which moves any energy that changes the charge. A binding energy is what it takes to remove the passivant, and a reaction energy is negative where passivation gives energy off. An energy at an edge or at mid-gap has the Fermi level there in GaN, and each defect in its lowest held charge. Atoms keep their numbers in the clean stack, added ones follow those, and z runs across the layers. Each near atom is at its periodic image nearest the defect, so a bond may cross the cell's edge. An IAO charge is an atom's charge in our DFT code's intrinsic atomic orbitals.", "band_edges_eV": {"HSE06": {"GaN": {"valence": 0.0, "conduction": 3.21}, "amorphous SiO₂": {"valence": -1.04, "conduction": 6.43}}, "HISS": {"GaN": {"valence": 0.0, "conduction": 4.06}, "amorphous SiO₂": {"valence": -1.33, "conduction": 7.21}}, "TASK": {"GaN": {"valence": 0.0, "conduction": 3.11}, "amorphous SiO₂": {"valence": -0.92, "conduction": 7.58}}, "r²SCAN": {"GaN": {"valence": 0.0, "conduction": 2.36}, "amorphous SiO₂": {"valence": -0.76, "conduction": 5.6}}, "G₀W₀ from HSE06, in the bulk crystal, on HSE06's scale, with no like correction to the defect's levels": {"known_error": "G₀W₀'s edges aren't shown to be better than the hybrids'. It has no vertex terms or vibrations, its gap of Si is 1.41 eV, or 26% over the 1.12 measured at room temperature, and a start from r²SCAN made seven crystals' gaps 6 to 15% narrower.", "GaN": {"valence": -0.8, "conduction": 3.11}}}, "binding_energy_eV": {"against a free N atom": {"with both in charge +2": {"HSE06": 3.01, "HISS": 2.68, "r²SCAN": 2.96}, "with both in charge +1": {"HSE06": 4.38, "HISS": 4.28, "r²SCAN": 4.34}, "with both in charge 0": {"HSE06": 5.09, "HISS": 5.08, "r²SCAN": 5.23}, "with both in charge −1": {"HSE06": 6.52, "HISS": 6.5, "r²SCAN": 6.48}, "at the valence edge": {"HSE06": 3.01, "HISS": 2.68, "r²SCAN": 3.04}, "at mid-gap": {"HSE06": 4.86, "HISS": 4.72, "r²SCAN": 5.23}, "at the conduction edge": {"HSE06": 6.35, "HISS": 6.5, "r²SCAN": 6.15}}}, "reaction_energy_at_mid-gap_eV": {"exchanging atoms with N₂ molecules": {"HSE06": 0.04, "HISS": -0.03, "r²SCAN": -0.44}, "from NH₃, giving off 3/2 H₂": {"HSE06": 1.16, "HISS": 1.2, "r²SCAN": 0.55}}, "effect on the gap of GaN": {"bare, it has a deep level in the gap; with the passivant, it has a deep level in the gap": ["HSE06", "HISS", "TASK", "r²SCAN"]}, "lowest_held_charges_as_the_Fermi_level_rises_through_that_gap": {"bare": {"HSE06": ["+2", "0"], "HISS": ["+2", "0", "−1"], "TASK": ["+2", "0", "−1"], "r²SCAN": ["+2", "0"]}, "passivated": {"HSE06": ["+2", "+1", "0", "−1"], "HISS": ["+2", "+1", "0", "−1"], "TASK": ["+2", "0", "−1"], "r²SCAN": ["+1", "0", "−1"]}}, "charge_transition_levels_eV": {"bare": {"+2/+1, which are never the lowest together in HSE06": {"HSE06": 1.96, "HISS": 2.47, "TASK": 1.52, "r²SCAN": 1.3}, "+2/0": {"HSE06": 1.72, "HISS": 2.21, "TASK": 1.27, "r²SCAN": 1.13}, "+1/0, which are never the lowest together in HSE06": {"HSE06": 1.48, "HISS": 1.95, "TASK": 1.02, "r²SCAN": 0.96}, "0/−1": {"HSE06": 3.38, "HISS": 3.89, "TASK": 2.79, "r²SCAN": 2.69}, "−1/−2": {"HSE06": 3.85, "HISS": 4.35, "TASK": 3.57, "r²SCAN": 3.28}}, "passivated": {"+5/+4": {"HSE06": -1.55, "HISS": -1.34, "TASK": -1.98}, "+4/+3": {"HSE06": -0.69, "HISS": -0.19, "TASK": -1.9}, "+3/+2": {"HSE06": -0.55, "HISS": -0.23, "TASK": -1.07, "r²SCAN": -1.13}, "+2/+1": {"HSE06": 0.59, "HISS": 0.87, "TASK": 0.1, "r²SCAN": -0.08}, "+1/0": {"HSE06": 0.77, "HISS": 1.14, "TASK": -0.08, "r²SCAN": 0.07}, "0/−1": {"HSE06": 1.95, "HISS": 2.47, "TASK": 1.43, "r²SCAN": 1.44}}}, "agreement_of_the_functionals": {"spread_of_the_binding_energy_at_mid-gap": "0.51 eV, or 10% of HSE06's binding energy", "all_give_the_reaction_with_the_elements_one_sign": false}, "bare_at_mid-gap_in_HSE06": [{"charge": "+2", "net_spin_moment_mu_B": 0, "atoms": [{"atom": "Si185", "bonds_angstrom": {"O238": 1.542, "O228": 1.568, "O243": 1.57}, "bond_angles_degrees": [117.0, 119.6, 121.8], "iao_charge": 1.84, "iao_charge_in_the_clean_stack": 1.78}, {"atom": "Ga150", "bonds_angstrom": {"N134": 1.866, "N135": 1.879, "N129": 1.894}, "bond_angles_degrees": [114.9, 119.3, 120.8], "iao_charge": 0.94, "iao_charge_in_the_clean_stack": 0.95}, {"atom": "Ga136", "bonds_angstrom": {"N122": 1.868, "N121": 1.886, "N129": 1.892}, "bond_angles_degrees": [116.6, 117.2, 122.1], "iao_charge": 0.96, "iao_charge_in_the_clean_stack": 0.96}], "distances_across_the_defect_angstrom": {"Ga150–Ga136": 3.26, "Si185–Ga150": 3.88, "Si185–Ga136": 4.38}, "largest_move_of_a_host_atom_angstrom": {"within 5 Å": 0.76, "beyond": 0.15}, "localised_orbitals": [{"eV": 2.85, "spin": "both", "filling": 0.0, "share_on_the_near_atoms": 0.46, "largest_shares": {"Ga150": 0.09, "Ga136": 0.09, "N129": 0.05, "N135": 0.04}}, {"eV": 3.51, "spin": "both", "filling": 0.0, "share_on_the_near_atoms": 0.48, "largest_shares": {"Ga136": 0.11, "Ga150": 0.1, "Ga144": 0.06, "N129": 0.05}}, {"eV": 3.71, "spin": "both", "filling": 0.0, "share_on_the_near_atoms": 0.54, "largest_shares": {"Ga150": 0.16, "Ga136": 0.15, "Ga144": 0.1, "N129": 0.04}}], "included_correction_for_periodic_images_eV": 0.6}], "passivated_in_HSE06": [{"charge": "+5", "net_spin_moment_mu_B": 0, "atoms": [{"atom": "N267", "bonds_angstrom": {"O238": 1.197, "O154": 1.279, "Si185": 2.071}, "bond_angles_degrees": [100.6, 114.4, 144.7], "iao_charge": 0.36}, {"atom": "Ga142", "bonds_angstrom": {"N126": 1.862, "N121": 1.886, "N135": 1.9}, "bond_angles_degrees": [115.3, 117.5, 120.7], "iao_charge": 0.93, "iao_charge_in_the_clean_stack": 0.97}, {"atom": "O154", "bonds_angstrom": {"N267": 1.279, "Si178": 1.866}, "bond_angles_degrees": [125.9], "iao_charge": -0.36, "iao_charge_in_the_clean_stack": -0.88}, {"atom": "Ga145", "bonds_angstrom": {"N130": 1.853, "N127": 1.868, "N129": 1.905}, "bond_angles_degrees": [116.4, 117.2, 119.2], "iao_charge": 1.0, "iao_charge_in_the_clean_stack": 0.95}, {"atom": "O238", "bonds_angstrom": {"N267": 1.197}, "iao_charge": -0.23, "iao_charge_in_the_clean_stack": -0.88}, {"atom": "Ga149", "bonds_angstrom": {"N123": 1.848, "N133": 1.868, "N135": 1.91}, "bond_angles_degrees": [114.5, 117.9, 121.5], "iao_charge": 0.99, "iao_charge_in_the_clean_stack": 0.98}, {"atom": "O152", "bonds_angstrom": {"Si201": 1.597, "Ga148": 1.798}, "bond_angles_degrees": [124.3], "iao_charge": -0.87, "iao_charge_in_the_clean_stack": -0.81}, {"atom": "Si185", "bonds_angstrom": {"O228": 1.555, "O243": 1.559, "O235": 1.655, "N267": 2.071}, "bond_angles_degrees": [98.0, 100.0, 103.5, 105.8, 122.2, 122.4], "iao_charge": 1.8, "iao_charge_in_the_clean_stack": 1.78}], "new_bonds_angstrom": {"O154–N267": 1.28, "Si185–O235": 1.66, "Si185–N267": 2.07, "O238–N267": 1.2}, "broken_bonds_angstrom": {"Ga142–O154": 2.8, "Ga145–O238": 4.46, "Ga149–O152": 3.41, "Si185–O238": 2.58}, "largest_move_of_a_host_atom_angstrom": {"within 5 Å": 3.57, "beyond": 1.03}, "localised_orbitals": [{"eV": -0.66, "spin": "both", "filling": 0.0, "share_on_the_near_atoms": 0.97, "largest_shares": {"N267": 0.44, "O238": 0.29, "O154": 0.16}}], "included_correction_for_periodic_images_eV": 4.12}, {"charge": "+4", "net_spin_moment_mu_B": 1, "atoms": [{"atom": "N267", "bonds_angstrom": {"O238": 1.278, "O154": 1.354, "Si185": 1.862}, "bond_angles_degrees": [109.7, 110.6, 137.2], "iao_charge": 0.11}, {"atom": "O238", "bonds_angstrom": {"N267": 1.278, "Ga142": 2.099}, "bond_angles_degrees": [115.1], "iao_charge": -0.37, "iao_charge_in_the_clean_stack": -0.88}, {"atom": "Ga142", "bonds_angstrom": {"N126": 1.905, "N121": 1.919, "N135": 1.93, "O238": 2.099}, "bond_angles_degrees": [86.1, 87.5, 109.7, 111.3, 118.1, 143.4], "iao_charge": 0.95, "iao_charge_in_the_clean_stack": 0.97}, {"atom": "O154", "bonds_angstrom": {"N267": 1.354, "Si178": 1.744}, "bond_angles_degrees": [120.4], "iao_charge": -0.48, "iao_charge_in_the_clean_stack": -0.88}, {"atom": "Ga145", "bonds_angstrom": {"N130": 1.855, "N127": 1.87, "N129": 1.905}, "bond_angles_degrees": [116.3, 117.2, 118.8], "iao_charge": 1.0, "iao_charge_in_the_clean_stack": 0.95}, {"atom": "Ga149", "bonds_angstrom": {"N123": 1.851, "N133": 1.873, "N135": 1.903}, "bond_angles_degrees": [114.4, 118.0, 120.7], "iao_charge": 0.99, "iao_charge_in_the_clean_stack": 0.98}, {"atom": "O152", "bonds_angstrom": {"Si201": 1.596, "Ga148": 1.793}, "bond_angles_degrees": [124.2], "iao_charge": -0.87, "iao_charge_in_the_clean_stack": -0.81}, {"atom": "Si185", "bonds_angstrom": {"O228": 1.573, "O243": 1.579, "O235": 1.685, "N267": 1.862}, "bond_angles_degrees": [102.6, 102.7, 103.5, 112.0, 116.9, 118.4], "iao_charge": 1.78, "iao_charge_in_the_clean_stack": 1.78}], "new_bonds_angstrom": {"Ga142–O238": 2.1, "O154–N267": 1.35, "Si185–O235": 1.69, "Si185–N267": 1.86, "O238–N267": 1.28}, "broken_bonds_angstrom": {"Ga142–O154": 2.73, "Ga145–O238": 4.6, "Ga149–O152": 3.43, "Si185–O238": 2.59}, "largest_move_of_a_host_atom_angstrom": {"within 5 Å": 3.81, "beyond": 1.06}, "hirshfeld_spins": {"N267": 0.48, "O238": 0.3, "O154": 0.11}, "hyperfine_couplings_MHz": [{"atom": "O238", "isotope": "O-17", "isotropic": -33.8, "principal_values": [-147.3, 20.8, 25.2]}, {"atom": "N267", "isotope": "N-14", "isotropic": 39.7, "principal_values": [5.1, 5.9, 108.1]}, {"atom": "O154", "isotope": "O-17", "isotropic": -17.6, "principal_values": [-55.6, 0.0, 2.8]}, {"atom": "Si178", "isotope": "Si-29", "isotropic": -21.3, "principal_values": [-25.7, -19.2, -18.9]}], "localised_orbitals": [{"eV": 1.07, "spin": "down", "filling": 0.0, "share_on_the_near_atoms": 0.96, "largest_shares": {"N267": 0.46, "O238": 0.27, "O154": 0.1}}], "included_correction_for_periodic_images_eV": 2.6}, {"charge": "+3", "net_spin_moment_mu_B": 0, "atoms": [{"atom": "N267", "bonds_angstrom": {"O238": 1.202, "Si185": 1.914}, "bond_angles_degrees": [112.1], "iao_charge": -0.07}, {"atom": "Ga145", "bonds_angstrom": {"N130": 1.855, "N127": 1.87, "N129": 1.903}, "bond_angles_degrees": [116.9, 118.0, 118.8], "iao_charge": 0.98, "iao_charge_in_the_clean_stack": 0.95}, {"atom": "O238", "bonds_angstrom": {"N267": 1.202, "Ga136": 2.245}, "bond_angles_degrees": [116.8], "iao_charge": -0.12, "iao_charge_in_the_clean_stack": -0.88}, {"atom": "Ga149", "bonds_angstrom": {"N123": 1.856, "N133": 1.885, "N135": 1.905}, "bond_angles_degrees": [114.4, 118.4, 119.7], "iao_charge": 0.99, "iao_charge_in_the_clean_stack": 0.98}, {"atom": "O152", "bonds_angstrom": {"Si201": 1.595, "Ga148": 1.798}, "bond_angles_degrees": [126.5], "iao_charge": -0.87, "iao_charge_in_the_clean_stack": -0.81}, {"atom": "Si185", "bonds_angstrom": {"O228": 1.57, "O243": 1.572, "O235": 1.705, "N267": 1.914}, "bond_angles_degrees": [94.2, 99.6, 100.2, 111.1, 125.4, 127.9], "iao_charge": 1.77, "iao_charge_in_the_clean_stack": 1.78}], "new_bonds_angstrom": {"Ga136–O238": 2.24, "Si185–O235": 1.7, "Si185–N267": 1.91, "O238–N267": 1.2}, "broken_bonds_angstrom": {"Ga145–O238": 3.89, "Ga149–O152": 3.31, "Si185–O238": 2.61}, "largest_move_of_a_host_atom_angstrom": {"within 5 Å": 2.92, "beyond": 0.99}, "localised_orbitals": [{"eV": 0.61, "spin": "down", "filling": 0.0, "share_on_the_near_atoms": 0.98, "largest_shares": {"N267": 0.49, "O238": 0.34}}, {"eV": 0.69, "spin": "up", "filling": 0.0, "share_on_the_near_atoms": 0.98, "largest_shares": {"N267": 0.51, "O238": 0.35}}], "included_correction_for_periodic_images_eV": 1.49}, {"charge": "+2", "net_spin_moment_mu_B": 1, "atoms": [{"atom": "N267", "bonds_angstrom": {"O238": 1.309, "Si185": 1.799, "Ga150": 2.129}, "bond_angles_degrees": [110.5, 111.7, 135.3], "iao_charge": -0.32}, {"atom": "O238", "bonds_angstrom": {"N267": 1.309, "Ga136": 1.998}, "bond_angles_degrees": [119.3], "iao_charge": -0.32, "iao_charge_in_the_clean_stack": -0.88}, {"atom": "Ga145", "bonds_angstrom": {"N130": 1.86, "N127": 1.877, "N129": 1.887}, "bond_angles_degrees": [117.4, 117.7, 118.2], "iao_charge": 0.98, "iao_charge_in_the_clean_stack": 0.95}, {"atom": "Ga149", "bonds_angstrom": {"N123": 1.863, "N133": 1.891, "N135": 1.901}, "bond_angles_degrees": [115.3, 118.2, 118.6], "iao_charge": 0.98, "iao_charge_in_the_clean_stack": 0.98}, {"atom": "O152", "bonds_angstrom": {"Si201": 1.595, "Ga148": 1.8}, "bond_angles_degrees": [126.5], "iao_charge": -0.87, "iao_charge_in_the_clean_stack": -0.81}, {"atom": "Si185", "bonds_angstrom": {"O228": 1.581, "O243": 1.588, "O235": 1.77, "N267": 1.799}, "bond_angles_degrees": [91.4, 100.8, 104.2, 104.8, 125.7, 132.9], "iao_charge": 1.77, "iao_charge_in_the_clean_stack": 1.78}], "new_bonds_angstrom": {"Ga136–O238": 2.0, "Ga150–N267": 2.13, "Si185–O235": 1.77, "Si185–N267": 1.8, "O238–N267": 1.31}, "broken_bonds_angstrom": {"Ga145–O238": 3.78, "Ga149–O152": 3.27, "Si185–O238": 2.57}, "largest_move_of_a_host_atom_angstrom": {"within 5 Å": 2.91, "beyond": 0.95}, "hirshfeld_spins": {"N267": 0.5, "O238": 0.39}, "hyperfine_couplings_MHz": [{"atom": "O238", "isotope": "O-17", "isotropic": -42.5, "principal_values": [-184.9, 26.7, 30.7]}, {"atom": "N267", "isotope": "N-14", "isotropic": 28.5, "principal_values": [-1.8, -0.2, 87.7]}, {"atom": "Ga150", "isotope": "Ga-69", "isotropic": -57.7, "principal_values": [-63.3, -55.5, -54.3]}, {"atom": "Si185", "isotope": "Si-29", "isotropic": 26.6, "principal_values": [20.8, 28.9, 29.9]}], "localised_orbitals": [{"eV": -1.33, "spin": "up", "filling": 1.0, "share_on_the_near_atoms": 0.63, "largest_shares": {"N267": 0.3, "O238": 0.22}}, {"eV": 2.22, "spin": "down", "filling": 0.0, "share_on_the_near_atoms": 0.97, "largest_shares": {"N267": 0.46, "O238": 0.35}}], "included_correction_for_periodic_images_eV": 0.67}, {"charge": "+1", "net_spin_moment_mu_B": 0, "atoms": [{"atom": "N267", "bonds_angstrom": {"N129": 1.643, "Si185": 1.84, "Ga150": 1.918, "Ga136": 1.987}, "bond_angles_degrees": [66.0, 73.3, 111.6, 114.6, 115.8, 131.4], "iao_charge": -0.65}], "new_bonds_angstrom": {"N129–N267": 1.64, "Ga136–N267": 1.99, "Ga150–N267": 1.92, "Si185–N267": 1.84}, "largest_move_of_a_host_atom_angstrom": {"within 5 Å": 0.39, "beyond": 0.1}, "included_correction_for_periodic_images_eV": 0.14}, {"charge": "0", "net_spin_moment_mu_B": 1, "atoms": [{"atom": "N267", "bonds_angstrom": {"Si185": 1.77, "Ga150": 2.017, "Ga136": 2.054}, "bond_angles_degrees": [91.3, 108.6, 126.6], "iao_charge": -0.66}], "new_bonds_angstrom": {"Ga136–N267": 2.05, "Ga150–N267": 2.02, "Si185–N267": 1.77}, "largest_move_of_a_host_atom_angstrom": {"within 5 Å": 0.13, "beyond": 0.08}, "hirshfeld_spins": {"N267": 0.72}, "hyperfine_couplings_MHz": [{"atom": "Ga150", "isotope": "Ga-69", "isotropic": -124.5, "principal_values": [-127.5, -126.3, -119.6]}, {"atom": "N267", "isotope": "N-14", "isotropic": 29.1, "principal_values": [-10.6, -8.1, 105.9]}, {"atom": "Ga114", "isotope": "Ga-69", "isotropic": 46.7, "principal_values": [36.5, 36.8, 66.8]}, {"atom": "Si185", "isotope": "Si-29", "isotropic": 32.0, "principal_values": [30.9, 32.3, 32.7]}], "localised_orbitals": [{"eV": 2.69, "spin": "down", "filling": 0.0, "share_on_the_near_atoms": 0.93, "largest_shares": {"N267": 0.64, "N129": 0.1}}], "included_correction_for_periodic_images_eV": 0.0, "near_atoms_angstrom": {"N267": [0.0, 0.0, 0.0], "Si185": [-1.2, 0.57, 1.17], "Ga150": [-0.96, -1.02, -1.45], "Ga136": [0.99, 1.14, -1.39], "N129": [-0.71, 0.76, -2.22], "O238": [-2.05, 1.62, 0.3], "O243": [-2.05, -0.72, 1.65], "O228": [-0.45, 1.29, 2.4], "Ga142": [2.08, -1.87, -1.24], "N135": [0.3, -2.43, -1.91], "N121": [2.48, -0.03, -1.88], "Ga145": [-2.03, 1.99, -1.48], "O154": [2.41, -2.11, 0.53], "N134": [-2.76, -1.54, -2.03], "N122": [1.44, 3.0, -1.93], "Si204": [-3.45, -1.52, 1.26], "Si189": [-0.08, 2.81, 2.85]}}, {"charge": "−1", "net_spin_moment_mu_B": 0, "atoms": [{"atom": "N267", "bonds_angstrom": {"Si185": 1.705, "Ga150": 1.962, "Ga136": 1.967}, "bond_angles_degrees": [89.3, 103.1, 118.5], "iao_charge": -0.98}], "new_bonds_angstrom": {"Ga136–N267": 1.97, "Ga150–N267": 1.96, "Si185–N267": 1.71}, "largest_move_of_a_host_atom_angstrom": {"within 5 Å": 0.16, "beyond": 0.05}, "localised_orbitals": [{"eV": 1.34, "spin": "both", "filling": 1.0, "share_on_the_near_atoms": 0.93, "largest_shares": {"N267": 0.59, "N129": 0.13}}], "included_correction_for_periodic_images_eV": 0.14}], "higher_forms_with_the_passivant": {"charge +3": {"HSE06": [{"eV_higher": 0.05, "net_spin_moment_mu_B": 2, "new_bonds_angstrom": {"Ga136–O238": 2.24, "Si185–O235": 1.71, "Si185–N267": 1.8, "O238–N267": 1.22}, "broken_bonds_angstrom": {"Ga145–O238": 4.11, "Ga149–O152": 3.25, "Si185–O238": 2.72}}]}, "charge +1": {"r²SCAN": [{"eV_higher": 0.07, "net_spin_moment_mu_B": 0, "new_bonds_angstrom": {"N129–N267": 1.6, "Ga136–N267": 2.15, "Ga150–O241": 2.23, "Ga150–N267": 1.9, "Si185–N267": 1.82}, "broken_bonds_angstrom": {"N129–Ga150": 2.63}}, {"eV_higher": 0.66, "net_spin_moment_mu_B": 0, "new_bonds_angstrom": {"Ga136–N267": 2.2, "Ga150–N267": 2.09, "Si185–N267": 1.73, "O238–N267": 1.67}}, {"eV_higher": 0.88, "net_spin_moment_mu_B": 0, "new_bonds_angstrom": {"Ga136–O238": 1.93, "Ga150–N267": 1.93, "Si185–O235": 1.82, "Si185–N267": 1.68, "Si207–O243": 2.17, "O238–N267": 1.45}, "broken_bonds_angstrom": {"Ga145–O238": 4.06, "Ga149–O152": 3.28, "Si185–O238": 2.63}}]}}, "charges_tried_and_not_held_with_the_passivant": {"r²SCAN": {"+5": "a hole lay in the stack's own filled states, wholly or in part", "−3": "an electron lay in the stack's own empty states, wholly or in part"}}, "run_times": ["r²SCAN relaxation in our DFT code, 52 runs (265 to 266 atoms): 59 to 748 s each on 16 vCPUs (AMD EPYC, AMD EPYC 9755, Intel Xeon, Intel Xeon 6975P-C).", "search of the defect's forms with the learned potential PET-MAD, 4 runs (265 to 266 atoms): 173 to 303 s each on 16 vCPUs (AMD EPYC, Intel Xeon).", "r²SCAN single point with a search for lower states in our DFT code, 9 runs (265 to 266 atoms): 203 to 490 s each on 16 vCPUs (AMD EPYC, AMD EPYC 9755, Intel Xeon).", "r²SCAN rough single points on the proposed forms in our DFT code, 6 runs (265 to 266 atoms): 61 to 190 s each on 16 vCPUs (AMD EPYC, Intel Xeon).", "relaxations with a learned potential, and not DFT, 16 runs (265 to 266 atoms): 7 to 16 s each on one shared H100.", "HSE06 relaxation in our DFT code, 5 runs (265 to 266 atoms): 371 to 790 s each on 16 vCPUs (AMD EPYC, Intel Xeon).", "HSE06 single point with a search for lower states in our DFT code, 3 runs (265 to 266 atoms): 36 to 57 s each on one H200.", "HSE06 relaxation in our DFT code, 6 runs (265 atoms): 15 to 31 s each on one H200.", "HSE06 single point with a search for lower states in our DFT code, 6 runs (265 to 266 atoms): 802 to 2,701 s each on 32 vCPUs (AMD EPYC, Intel Xeon).", "HSE06 relaxation in our DFT code (266 atoms): 634 s on 32 vCPUs (AMD EPYC).", "r²SCAN relaxation in our DFT code, 9 runs (266 atoms): 14 to 35 s each on one H100.", "r²SCAN single point with a search for lower states in our DFT code, 2 runs (266 atoms): 15 to 50 s each on one H100.", "HSE06 relaxation in our DFT code, 6 runs (266 atoms): 29 to 47 s each on one H100.", "HSE06 single point with a search for lower states in our DFT code, 4 runs (266 atoms): 44 to 114 s each on one H100.", "HISS single point with a search for lower states in our DFT code, 6 runs (265 to 266 atoms): 51 to 100 s each on one H200.", "TASK single point with a search for lower states in our DFT code, 9 runs (265 to 266 atoms): 142 to 506 s each on 16 vCPUs (AMD EPYC, Intel Xeon).", "HISS single point with a search for lower states in our DFT code, 4 runs (266 atoms): 70 to 129 s each on one H100.", "HISS single point with a search for lower states in our DFT code, 3 runs (266 atoms): 757 to 1,029 s each on 32 vCPUs (AMD EPYC).", "TASK single point with a search for lower states in our DFT code, 4 runs (266 atoms): 16 to 31 s each on one H100."]}